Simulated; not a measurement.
{"formula": "YMgSn3", "space_group": "Pbcm", "property": "relaxed structure and formation energy", "method": {"name": "r²SCAN", "program": "dft", "known_error": "On alloys and other crystals with few anions or none in our tests, it missed measured formation enthalpies by 0.05 eV per atom and volumes by 1.5% on average. Its competing phases and elements may have used any of our builds. Put on one zero, their energies agreed within 0.13 meV per atom in nine of ten, but about one magnetic run in fifty ended in another state."}, "notes": ["A learned potential took the relaxation's first steps, and DFT finished it. No distortion of lower symmetry was looked for, except any that an order of spins or orbitals brings, so the crystal may be unstable against one.", "The values with spin–orbit coupling rest on a further run, with no atom moved. All the others leave it out.", "The hull is built from a list of measured and predicted phases of these elements, in the same method. Most of those were relaxed by a learned potential and then loosely by DFT, which in a few left the potential's cell as it was.", "In our tests the cohesive energies of 22 transition metals missed by 0.4 eV per atom on average, and a compound carries its elements' errors in proportion.", "The states at the Fermi level are averaged over about 0.1 eV.", "A label such as Sn1 counts that element's sites, in the structure's order.", "The formation energy is relative to hcp Y (ferromagnetic in r²SCAN, unlike the real metal; the moments lower that metal by about 40 meV per Y atom), hcp Mg and grey Sn.", "Our list of phases has no other structure of this formula, so none was compared.", "r²SCAN puts grey tin, the reference for Sn, about 0.1 eV per atom too far below white tin, the metal (against the real difference in Mehl et al., arXiv:2010.07168). So a metal's formation energy can be about 0.1 eV too high for each Sn atom, as our fit to measured intermetallics also finds, with a wide scatter. That changes its energy above the hull only where elemental Sn is a competing phase."], "values": {"formation_energy_eV_per_atom": -0.389, "energy_above_hull_meV_per_atom": 74, "cohesive_energy_eV_per_atom": 3.51, "band_gap_eV": 0.0, "states_at_fermi_level_per_eV_per_atom": 0.45, "unenhanced_sommerfeld_coefficient_mJ_per_K2_per_mol_of_atoms": 1.06, "density_g_per_cm3": 6.13, "volume_Å3_per_atom": 25.42, "magnetic_order": "none", "formation_energy_with_spin_orbit_eV_per_atom": -0.39, "band_gap_with_spin_orbit_eV": 0.0, "states_at_fermi_level_with_spin_orbit_per_eV_per_atom": 0.43, "dimensions_of_bonding": 3, "is_polar": false, "nearest_neighbours_Å": {"Sn–Sn": 3.0, "Mg–Sn": 3.02, "Y–Sn": 3.13}, "neighbours": {"Y": "9 Sn at 3.13 to 3.32 Å and 2 Mg at 3.44 Å", "Mg": "6 Sn (2 at 3.02, 2 at 3.03 and 2 at 3.21 Å), 2 Mg at 3.14 Å and 2 Y at 3.44 Å [2 more Sn at 3.74 Å]", "Sn1": "4 Sn (2 at 3.07 and 2 at 3.14 Å) and 4 Y (2 at 3.29 and 2 at 3.32 Å)", "Sn2": "1 Sn at 3.00 Å, 2 Mg at 3.02 Å and 4 Y (1 at 3.13, 1 at 3.14 and 2 at 3.20 Å)", "Sn3": "3 Sn (1 at 3.00 and 2 at 3.19 Å), 4 Mg (2 at 3.03 and 2 at 3.21 Å) and 1 Y at 3.26 Å [2 more Mg at 3.74 Å]"}, "lowest_mixture_of_other_formulas": [{"formula": "Y2Sn5", "space_group": "Pmmn", "share_of_atoms": 0.7, "formation_energy_eV_per_atom": -0.549, "structure_is_by_analogy": true}, {"formula": "Mg2Sn", "space_group": "Fm-3m", "share_of_atoms": 0.3, "formation_energy_eV_per_atom": -0.26, "structure_is_from": "the Materials Project"}], "energy_above_that_mixture_meV_per_atom": 74}, "structure": {"cell": {"a": 13.186, "b": 6.146, "c": 6.273}, "sites": [["Y", "4d", 0.1878, 0.0036, 0.25], ["Mg", "4c", 0.3892, 0.25, 0], ["Sn", "4c", 1.0004, 0.25, 0], ["Sn", "4d", 0.2339, 0.5047, 0.25], ["Sn", "4d", 0.4155, 0.7987, 0.25]], "relaxed_in": "r²SCAN", "before_relaxation": {"source": "a calculated one from the Alexandria database", "space_group": "Pbcm", "cell": {"a": 13.117, "b": 6.199, "c": 6.296}, "sites": [["Y", "4d", 0.188, 0.0036, 0.25], ["Mg", "4c", 0.3873, 0.25, 0], ["Sn", "4c", 0.9996, 0.25, 0], ["Sn", "4d", 0.2298, 0.5059, 0.25], ["Sn", "4d", 0.417, 0.8012, 0.25]]}}, "notes_on_the_results": {"notes": ["No moments survive from a start with parallel spins."]}, "run_times": {"relaxation_and_ground_state": ["The learned potential PET-MAD, first guess at the structure, which DFT may not use (20 atoms): 17 s on 4 vCPUs (AMD EPYC).", "r²SCAN single point, 2 runs (20 atoms): 38 s (64 k-points, light settings) and 52 s (18 k-points, spin-polarised) on 4 vCPUs (Intel Xeon).", "r²SCAN single point, 2 runs (20 atoms): 12 s (64 k-points, spin-polarised, light settings) and 29 s (180 k-points) on 16 vCPUs.", "r²SCAN relaxation, 2 runs (20 atoms): 19 s (72 k-points, 5 steps) and 24 s (180 k-points, 6 steps) on 16 vCPUs (AMD EPYC).", "r²SCAN single point with band energies (20 atoms, 100 k-points, bands at 106 k-points): 26 s on 16 vCPUs (AMD EPYC).", "r²SCAN single point with density of states (20 atoms, 75 k-points, 600-point k-mesh for the density of states): 19 s on 16 vCPUs (Intel Xeon).", "r²SCAN+SOC single point with density of states (20 atoms, 75 k-points, 600-point k-mesh for the density of states): 90 s on 16 vCPUs (AMD EPYC).", "Together these used 66 vCPU-minutes."]}}